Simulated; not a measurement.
{"formula": "BaZrSi3O9", "space_group": "P-6c2", "property": "vacancy", "of": {"defect": "Zr vacancy", "charge": 0}, "method": {"name": "r²SCAN supercell, relaxed in a fixed cell", "program": "dft", "known_error": "In 25 pure metals the vacancy's energy was 0.3 eV from the measured one on average and up to 1.1 eV off, and five vacancies other than O's in compounds with a gap were 0.2 to 1.1 eV too low; no alloy or metallic compound was checked, and of magnetic compounds only two oxides, whose O vacancies were 0.3 and 0.9 eV too high."}, "notes": ["Only the neutral defect was calculated, though in a crystal with a gap a charged one may cost less.", "The remaining notes are on the crystal's structure and ground state.", "The gap in r²SCAN is typically 20 to 30% too narrow, by our tests."], "caution": "Some of these results are doubtful; see the notes after them.", "values": {"formation_energy_with_its_atom_put_in_its_element_eV": null, "element_as": null, "change_of_net_moment_muB": null}, "structure": {"cell": {"a": 6.785, "c": 10.059}, "sites": [["Ba", "2a", 0, 0, 0], ["Zr", "2c", "1/3", "2/3", 0], ["Si", "6k", 0.4436, 0.054, 0.25], ["O", "6k", 0.4213, 0.2842, 0.25], ["O", "12l", 0.0857, 0.4061, 0.117]], "relaxed_in": "r²SCAN", "starting_structure": "a calculated one from the Materials Project"}, "ground_state": {"method": "r²SCAN", "program": "dft", "energy_above_hull_meV_per_atom": 0, "magnetic_order": "none"}, "notes_on_the_results": {"notes": ["Those differ slightly, which adds to the error of any difference between the runs, and can by itself fail a check.", "Its energy isn't settled. Of the 50 atoms over 5.0 Å away, it moves 1 by more than the 0.5 Å that is allowed. The largest such move is O's 0.55 Å, so the supercell may be too small for it, or the crystal unstable. In a supercell of 84 atoms that repeats every 10.1 Å, the calculation gave 19.18 eV for the vacancy, against ω-Zr (space group P6/mmm, lower in r²SCAN than its usual form). The cell's net moment changed by 2.00 μB. A lone vacancy's energy in this crystal may be very different, so nothing here counts as a value. A learned potential (PET-OMat) gave DFT its first guess. Six further starting structures for DFT had a new bond or two between the vacancy's anions, or one anion moved into the empty site. Those gave no clearly lower form."]}, "run_times": {"this_property": ["The learned potential PET-OMat, relaxations of a supercell with a vacancy (83 atoms, 1 defect position): 87 s on 16 vCPUs (Intel Xeon).", "r²SCAN relaxation in a fixed cell, 16 runs (2×2×2 k-mesh): from 31 s (83 atoms, 6 steps) to 11 min (83 atoms, spin-polarised, 20 steps) on 16 vCPUs (Intel Xeon), summing to 52 min.", "r²SCAN single point, 26 runs (83 atoms, spin-polarised): from 27 s (2×2×2 k-mesh) to 4.4 min (3×3×3 k-mesh) on 16 vCPUs (Intel Xeon), summing to 40 min.", "r²SCAN single point, 2 runs (28 atoms): 29 s (24 k-points) and 48 s (81 k-points) on 4 vCPUs (Intel Xeon).", "r²SCAN single point, 2 runs (83 atoms, 2×2×2 k-mesh, spin-polarised): 4.8 to 4.9 min each on 16 vCPUs (Intel Xeon).", "r²SCAN single point (83 atoms, 2×2×2 k-mesh, spin-polarised): 12 min on 32 vCPUs (Intel Xeon).", "Together these used 34 vCPU-hours.", "Its runs, timed or not, include those on the perfect crystal, but not any shared ones behind its element's energy."]}}